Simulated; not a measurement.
{"formula": "ScTiAs", "space_group": "I4/mmm", "property": "a calculation that gave no result", "of": {"calculation": "magnetocrystalline anisotropy", "settings": {"functional": "r2SCAN", "self-consistent": false}}, "method": {"name": "magnetocrystalline anisotropy, for the crystal as relaxed in r²SCAN", "program": "dft"}, "notes": ["The remaining notes are on the crystal's structure and ground state.", "r²SCAN can give a metal moments that are too large, or that the real one lacks, and can choose the wrong order."], "caution": "The crystal's structure or ground state is in some doubt; see the notes after the results.", "structure": {"cell": {"a": 3.818, "c": 14.729}, "sites": [["Sc", "4e", 0, 0, 0.1768], ["Ti", "4c", 0, 0.5, 0], ["As", "4e", 0, 0, 0.367]], "relaxed_in": "r²SCAN", "starting_structure": "a calculated one from the Open Quantum Materials Database"}, "ground_state": {"method": "r²SCAN", "program": "dft", "energy_above_hull_meV_per_atom": 11, "magnetic_order": "antiferromagnetic"}, "notes_on_the_results": {"notes": ["The anisotropy is not settled, since the spins' response to spin–orbit coupling could not be solved.", "The remaining notes are on the crystal's structure and ground state.", "The crystal lies 11 meV per atom above another structure of this formula, one from Alexandria in space group P4/nmm.", "In its magnetic order, a distortion shifts atoms by up to 0.03 Å, which is averaged out in the structure that is given."]}, "run_times": {"this_calculation": ["r²SCAN single point with force-theorem magnetic anisotropy, stopped by an error (24 atoms, 100 k-points, spin-polarised): 2.7 min on 16 vCPUs (AMD EPYC)."]}}